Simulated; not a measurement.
{"material": "amorphous Be₀.₇Zr₀.₃O₁.₃ on GaN", "family": "amorphous insulators on GaN and silicon carbide", "design": {"channel": "GaN", "host": "Be", "guest": "Zr", "share": 0.3, "nitrogen": 0}, "what": "one periodic stack of amorphous Be₀.₇Zr₀.₃O₁.₃ and GaN(0001), with two interfaces", "formula": "Be40Ga120Zr17H18N120O83", "method": "Quenched from the melt with the learned potential PET-MAD, and partly relaxed in r²SCAN with the channel's inner planes held. The barriers use this stack's line-up, HSE06 edges for the channel, and dielectric-dependent PBE0 edges for the vibrating glass. The channel is two mirrored halves, whose backs are capped with hydrogen and face each other across a gap.", "check_against_measurements": {"summary": "Barriers for holes were compared with 18 photoemission values from three groups, mostly of simple oxides on GaN. A change of insulator within one group's values was 0.63 eV off, against 1.03 eV for predicting no change, but among the metal oxides alone it was hardly better than predicting no change. Barriers for electrons failed the same check (1.6 eV off, no better than no change), and oxynitrides, the interface's own dipole and the other properties are unchecked.", "properties": {"barrier for holes": {"bar": "missed, with an error in a change of 0.63 eV, where 0.5 was allowed and predicting no change gives 1.03", "least_change_taken_as_resolved": "0.65 eV"}}, "failed": {"barrier for electrons": "an error in a change of 1.63 eV, against a bar of 0.50 and 1.60 for predicting no change"}}, "known_limit": "Against 12 measured cases on GaN and SiC, ten of this method's conduction edges were within about 0.8 eV, as often high as low. MgO's was about 3 eV too low, and that of an oxide of Al and Ti 1.5 eV too high. So a change in the barrier for electrons between insulators was no better than predicting none.", "caveats": ["By our own rule, a cell is partly crystallised if its cations' strongest Bragg peak is over half a perfect crystal's. Glassy ones have 0.15 to 0.4 of it, and some lie between.", "The hybrid's gaps of these glasses can miss those of real films by about 2 eV either way. Silica's is 9.9 eV against a measured 8.9 (Afanas'ev and Stesmans, 2000), and MgO's barriers on GaN are 2.3 eV for holes and 0.1 for electrons, against a measured 1.2 and 2.8 (Supardan and colleagues, 2019)."], "quench_ps": 14.7, "partly_crystallised": false, "strongest_bragg_peak_of_the_cations": 0.188, "barriers_ev": {"electrons": 1.868, "holes": 1.529}, "r2scan_gap_at_one_k_point_ev": 2.266, "largest_force_left_ev_angstrom": 0.094, "structure_from_learned_potential": {"lattice_angstrom": [[9.567, 5.524, 0.0], [-9.567, 5.524, 0.0], [0.0, 0.0, 44.766]], "sites_fractional": [["Ga", 0.9932, 0.5003, 0.6284], ["Ga", 0.1712, 0.8314, 0.6243], ["Ga", 0.002, 0.9992, 0.6259], ["Ga", 0.1676, 0.3326, 0.6262], ["Ga", 0.3257, 0.6595, 0.6266], ["Ga", 0.3391, 0.1785, 0.6278], ["Ga", 0.5053, 0.5073, 0.6278], ["Ga", 0.6589, 0.8343, 0.6275], ["Ga", 0.5033, 0.0064, 0.6268], ["Ga", 0.6654, 0.3372, 0.6254], ["Ga", 0.8379, 0.6746, 0.6254], ["Ga", 0.8369, 0.1644, 0.6269], ["N", 0.1614, 0.6605, 0.6113], ["N", 0.3363, 0.0082, 0.6136], ["N", 0.1673, 0.1668, 0.6124], ["N", 0.336, 0.4992, 0.6126], ["N", 0.4911, 0.8331, 0.6126], ["N", 0.5018, 0.3404, 0.6115], ["N", 0.6691, 0.6732, 0.6127], ["N", 0.8314, 0.9944, 0.6121], ["N", 0.6724, 0.1713, 0.6128], ["N", 0.8308, 0.5034, 0.6116], ["N", 0.0061, 0.8373, 0.6116], ["N", 0.0013, 0.336, 0.6136], ["Ga", 0.1656, 0.6648, 0.5684], ["Ga", 0.3343, 0.0019, 0.5692], ["Ga", 0.167, 0.1667, 0.5688], ["Ga", 0.3343, 0.5001, 0.5689], ["Ga", 0.4988, 0.8332, 0.569], ["Ga", 0.5001, 0.3344, 0.5685], ["Ga", 0.6667, 0.6673, 0.5691], ["Ga", 0.8327, 0.9984, 0.5688], ["Ga", 0.6679, 0.1674, 0.5689], ["Ga", 0.8333, 0.5003, 0.5686], ["Ga", 0.0005, 0.8338, 0.5682], ["Ga", 0.0002, 0.3343, 0.5694], ["N", 0.0, 0.5, 0.5544], ["N", 0.1667, 0.8333, 0.5544], ["N", 0.0, 0.0, 0.5544], ["N", 0.1667, 0.3333, 0.5544], ["N", 0.3333, 0.6667, 0.5544], ["N", 0.3333, 0.1667, 0.5544], ["N", 0.5, 0.5, 0.5544], ["N", 0.6667, 0.8333, 0.5544], ["N", 0.5, 0.0, 0.5544], ["N", 0.6667, 0.3333, 0.5544], ["N", 0.8333, 0.6667, 0.5544], ["N", 0.8333, 0.1667, 0.5544], ["Ga", 0.0, 0.5, 0.5107], ["Ga", 0.1667, 0.8333, 0.5107], ["Ga", 0.0, 0.0, 0.5107], ["Ga", 0.1667, 0.3333, 0.5107], ["Ga", 0.3333, 0.6667, 0.5107], ["Ga", 0.3333, 0.1667, 0.5107], ["Ga", 0.5, 0.5, 0.5107], ["Ga", 0.6667, 0.8333, 0.5107], ["Ga", 0.5, 0.0, 0.5107], ["Ga", 0.6667, 0.3333, 0.5107], ["Ga", 0.8333, 0.6667, 0.5107], ["Ga", 0.8333, 0.1667, 0.5107], ["N", 0.1667, 0.6667, 0.4964], ["N", 0.3333, 1.0, 0.4964], ["N", 0.1667, 0.1667, 0.4964], ["N", 0.3333, 0.5, 0.4964], ["N", 0.5, 0.8333, 0.4964], ["N", 0.5, 0.3333, 0.4964], ["N", 0.6667, 0.6667, 0.4964], ["N", 0.8333, 1.0, 0.4964], ["N", 0.6667, 0.1667, 0.4964], ["N", 0.8333, 0.5, 0.4964], ["N", 0.0, 0.8333, 0.4964], ["N", 1.0, 0.3333, 0.4964], ["Ga", 0.1667, 0.6667, 0.4527], ["Ga", 0.3333, 1.0, 0.4527], ["Ga", 0.1667, 0.1667, 0.4527], ["Ga", 0.3333, 0.5, 0.4527], ["Ga", 0.5, 0.8333, 0.4527], ["Ga", 0.5, 0.3333, 0.4527], ["Ga", 0.6667, 0.6667, 0.4527], ["Ga", 0.8333, 1.0, 0.4527], ["Ga", 0.6667, 0.1667, 0.4527], ["Ga", 0.8333, 0.5, 0.4527], ["Ga", 0.0, 0.8333, 0.4527], ["Ga", 1.0, 0.3333, 0.4527], ["N", 0.0, 0.5, 0.4384], ["N", 0.1667, 0.8333, 0.4384], ["N", 0.0, 0.0, 0.4384], ["N", 0.1667, 0.3333, 0.4384], ["N", 0.3333, 0.6667, 0.4384], ["N", 0.3333, 0.1667, 0.4384], ["N", 0.5, 0.5, 0.4384], ["N", 0.6667, 0.8333, 0.4384], ["N", 0.5, 0.0, 0.4384], ["N", 0.6667, 0.3333, 0.4384], ["N", 0.8333, 0.6667, 0.4384], ["N", 0.8333, 0.1667, 0.4384], ["Ga", 0.0, 0.5, 0.3947], ["Ga", 0.1667, 0.8333, 0.3947], ["Ga", 0.0, 0.0, 0.3947], ["Ga", 0.1667, 0.3333, 0.3947], ["Ga", 0.3333, 0.6667, 0.3947], ["Ga", 0.3333, 0.1667, 0.3947], ["Ga", 0.5, 0.5, 0.3947], ["Ga", 0.6667, 0.8333, 0.3947], ["Ga", 0.5, 0.0, 0.3947], ["Ga", 0.6667, 0.3333, 0.3947], ["Ga", 0.8333, 0.6667, 0.3947], ["Ga", 0.8333, 0.1667, 0.3947], ["N", 0.1667, 0.6667, 0.3804], ["N", 0.3333, 1.0, 0.3804], ["N", 0.1667, 0.1667, 0.3804], ["N", 0.3333, 0.5, 0.3804], ["N", 0.5, 0.8333, 0.3804], ["N", 0.5, 0.3333, 0.3804], ["N", 0.6667, 0.6667, 0.3804], ["N", 0.8333, 1.0, 0.3804], ["N", 0.6667, 0.1667, 0.3804], ["N", 0.8333, 0.5, 0.3804], ["N", 0.0, 0.8333, 0.3804], ["N", 1.0, 0.3333, 0.3804], ["H", 0.3333, 1.0, 0.3576], ["H", 0.1667, 0.1667, 0.3576], ["H", 0.3333, 0.5, 0.3576], ["H", 0.5, 0.8333, 0.3576], ["H", 0.6667, 0.6667, 0.3576], ["H", 0.6667, 0.1667, 0.3576], ["H", 0.8333, 0.5, 0.3576], ["H", 0.0, 0.8333, 0.3576], ["H", 1.0, 0.3333, 0.3576], ["Ga", 0.0014, 0.4985, 0.002], ["Ga", 0.1687, 0.8299, 0.9992], ["Ga", 0.0065, 0.9964, 0.0018], ["Ga", 0.1646, 0.3259, 0.0011], ["Ga", 0.3355, 0.6665, 0.9983], ["Ga", 0.3362, 0.1709, 0.9998], ["Ga", 0.5042, 0.4971, 0.0011], ["Ga", 0.673, 0.8301, 0.9954], ["Ga", 0.505, 0.9964, 0.9976], ["Ga", 0.6694, 0.3306, 0.0001], ["Ga", 0.8403, 0.666, 0.0027], ["Ga", 0.8324, 0.1594, 0.0021], ["N", 0.1695, 0.6654, 0.0146], ["N", 0.3374, 0.0001, 0.0115], ["N", 0.1692, 0.1649, 0.0162], ["N", 0.3335, 0.4974, 0.0126], ["N", 0.5055, 0.8302, 0.0126], ["N", 0.5032, 0.3307, 0.0153], ["N", 0.6698, 0.6672, 0.0138], ["N", 0.8363, 0.9933, 0.0138], ["N", 0.6659, 0.1621, 0.0143], ["N", 0.8358, 0.4964, 0.0157], ["N", 0.0065, 0.8315, 0.0156], ["N", 0.9993, 0.3297, 0.0148], ["Ga", 0.1676, 0.6671, 0.0579], ["Ga", 0.3342, 0.0002, 0.0567], ["Ga", 0.1672, 0.1666, 0.0587], ["Ga", 0.3333, 0.5001, 0.0573], ["Ga", 0.5013, 0.833, 0.0567], ["Ga", 0.5004, 0.3328, 0.0583], ["Ga", 0.6669, 0.668, 0.0576], ["Ga", 0.833, 0.9979, 0.0577], ["Ga", 0.6657, 0.1659, 0.0578], ["Ga", 0.8333, 0.4992, 0.0587], ["Ga", 0.0014, 0.8333, 0.0586], ["Ga", 0.9998, 0.3329, 0.0584], ["N", 0.0, 0.5, 0.0723], ["N", 0.1667, 0.8333, 0.0723], ["N", 0.0, 0.0, 0.0723], ["N", 0.1667, 0.3333, 0.0723], ["N", 0.3333, 0.6667, 0.0723], ["N", 0.3333, 0.1667, 0.0723], ["N", 0.5, 0.5, 0.0723], ["N", 0.6667, 0.8333, 0.0723], ["N", 0.5, 0.0, 0.0723], ["N", 0.6667, 0.3333, 0.0723], ["N", 0.8333, 0.6667, 0.0723], ["N", 0.8333, 0.1667, 0.0723], ["Ga", 0.0, 0.5, 0.116], ["Ga", 0.1667, 0.8333, 0.116], ["Ga", 0.0, 0.0, 0.116], ["Ga", 0.1667, 0.3333, 0.116], ["Ga", 0.3333, 0.6667, 0.116], ["Ga", 0.3333, 0.1667, 0.116], ["Ga", 0.5, 0.5, 0.116], ["Ga", 0.6667, 0.8333, 0.116], ["Ga", 0.5, 0.0, 0.116], ["Ga", 0.6667, 0.3333, 0.116], ["Ga", 0.8333, 0.6667, 0.116], ["Ga", 0.8333, 0.1667, 0.116], ["N", 0.1667, 0.6667, 0.1303], ["N", 0.3333, 1.0, 0.1303], ["N", 0.1667, 0.1667, 0.1303], ["N", 0.3333, 0.5, 0.1303], ["N", 0.5, 0.8333, 0.1303], ["N", 0.5, 0.3333, 0.1303], ["N", 0.6667, 0.6667, 0.1303], ["N", 0.8333, 1.0, 0.1303], ["N", 0.6667, 0.1667, 0.1303], ["N", 0.8333, 0.5, 0.1303], ["N", 0.0, 0.8333, 0.1303], ["N", 1.0, 0.3333, 0.1303], ["Ga", 0.1667, 0.6667, 0.174], ["Ga", 0.3333, 1.0, 0.174], ["Ga", 0.1667, 0.1667, 0.174], ["Ga", 0.3333, 0.5, 0.174], ["Ga", 0.5, 0.8333, 0.174], ["Ga", 0.5, 0.3333, 0.174], ["Ga", 0.6667, 0.6667, 0.174], ["Ga", 0.8333, 1.0, 0.174], ["Ga", 0.6667, 0.1667, 0.174], ["Ga", 0.8333, 0.5, 0.174], ["Ga", 0.0, 0.8333, 0.174], ["Ga", 1.0, 0.3333, 0.174], ["N", 0.0, 0.5, 0.1883], ["N", 0.1667, 0.8333, 0.1883], ["N", 0.0, 0.0, 0.1883], ["N", 0.1667, 0.3333, 0.1883], ["N", 0.3333, 0.6667, 0.1883], ["N", 0.3333, 0.1667, 0.1883], ["N", 0.5, 0.5, 0.1883], ["N", 0.6667, 0.8333, 0.1883], ["N", 0.5, 0.0, 0.1883], ["N", 0.6667, 0.3333, 0.1883], ["N", 0.8333, 0.6667, 0.1883], ["N", 0.8333, 0.1667, 0.1883], ["Ga", 0.0, 0.5, 0.2321], ["Ga", 0.1667, 0.8333, 0.2321], ["Ga", 0.0, 0.0, 0.2321], ["Ga", 0.1667, 0.3333, 0.2321], ["Ga", 0.3333, 0.6667, 0.2321], ["Ga", 0.3333, 0.1667, 0.2321], ["Ga", 0.5, 0.5, 0.2321], ["Ga", 0.6667, 0.8333, 0.2321], ["Ga", 0.5, 0.0, 0.2321], ["Ga", 0.6667, 0.3333, 0.2321], ["Ga", 0.8333, 0.6667, 0.2321], ["Ga", 0.8333, 0.1667, 0.2321], ["N", 0.1667, 0.6667, 0.2464], ["N", 0.3333, 1.0, 0.2464], ["N", 0.1667, 0.1667, 0.2464], ["N", 0.3333, 0.5, 0.2464], ["N", 0.5, 0.8333, 0.2464], ["N", 0.5, 0.3333, 0.2464], ["N", 0.6667, 0.6667, 0.2464], ["N", 0.8333, 1.0, 0.2464], ["N", 0.6667, 0.1667, 0.2464], ["N", 0.8333, 0.5, 0.2464], ["N", 0.0, 0.8333, 0.2464], ["N", 1.0, 0.3333, 0.2464], ["H", 0.3333, 1.0, 0.2692], ["H", 0.1667, 0.1667, 0.2692], ["H", 0.3333, 0.5, 0.2692], ["H", 0.5, 0.8333, 0.2692], ["H", 0.6667, 0.6667, 0.2692], ["H", 0.6667, 0.1667, 0.2692], ["H", 0.8333, 0.5, 0.2692], ["H", 0.0, 0.8333, 0.2692], ["H", 1.0, 0.3333, 0.2692], ["O", 0.0194, 0.1349, 0.7783], ["Be", 0.4677, 0.7405, 0.8661], ["O", 0.9125, 0.818, 0.9121], ["O", 0.3195, 0.2118, 0.9601], ["Be", 0.152, 0.6416, 0.9477], ["Be", 0.4704, 0.5188, 0.8952], ["Be", 0.5127, 0.3786, 0.6822], ["O", 0.1875, 0.6887, 0.8445], ["O", 0.419, 0.363, 0.8206], ["Be", 0.572, 0.6763, 0.6854], ["O", 0.636, 0.8092, 0.863], ["Be", 0.6876, 0.003, 0.9468], ["O", 0.6784, 0.1485, 0.7615], ["O", 0.2268, 0.1979, 0.7184], ["O", 0.6651, 0.9872, 0.7131], ["O", 0.017, 0.4288, 0.802], ["Be", 0.8432, 0.411, 0.8919], ["Zr", 0.9329, 0.4587, 0.7145], ["O", 0.6631, 0.6134, 0.8182], ["Be", 0.6562, 0.126, 0.7277], ["Zr", 0.2198, 0.7983, 0.7439], ["Be", 0.6757, 0.0295, 0.7782], ["O", 0.3104, 0.6787, 0.9576], ["O", 0.2672, 0.6022, 0.666], ["Zr", 0.1098, 0.9159, 0.9274], ["Be", 0.0721, 0.7647, 0.8062], ["Be", 0.8202, 0.682, 0.8277], ["Be", 0.1098, 0.0738, 0.8785], ["O", 0.5116, 0.3781, 0.7188], ["O", 0.0629, 0.0029, 0.9624], ["O", 0.8345, 0.6967, 0.8613], ["O", 0.6829, 0.3536, 0.9599], ["Be", 0.9481, 0.8366, 0.8761], ["Zr", 0.231, 0.6062, 0.8072], ["Be", 0.6046, 0.1016, 0.8336], ["O", 0.8949, 0.4987, 0.7586], ["O", 0.8645, 0.6816, 0.6664], ["O", 0.5279, 0.4535, 0.867], ["O", 0.2522, 0.4089, 0.7762], ["Be", 0.8034, 0.5169, 0.6754], ["O", 0.1698, 0.6589, 0.9121], ["O", 0.1423, 0.7101, 0.7844], ["O", 0.8586, 0.1208, 0.6651], ["O", 0.8453, 0.9198, 0.8146], ["Be", 0.9639, 0.4236, 0.7713], ["O", 0.7839, 0.51, 0.7097], ["O", 0.7347, 0.9333, 0.7654], ["Zr", 0.1736, 0.2688, 0.8144], ["Be", 0.5441, 0.4934, 0.8344], ["Be", 0.2436, 0.7139, 0.6849], ["O", 0.3193, 0.9882, 0.765], ["Zr", 0.3775, 0.8465, 0.9264], ["Zr", 0.1847, 0.5446, 0.8785], ["O", 0.9284, 0.9805, 0.8723], ["Zr", 0.743, 0.8459, 0.9044], ["Be", 0.9743, 0.1016, 0.6804], ["Be", 0.8802, 0.9959, 0.7839], ["O", 0.5282, 0.5288, 0.6697], ["Be", 0.6621, 0.4807, 0.7311], ["O", 0.9755, 0.18, 0.8337], ["Be", 0.4014, 0.3554, 0.9448], ["O", 0.955, 0.4481, 0.8668], ["O", 0.3881, 0.5953, 0.8842], ["O", 0.523, 0.2667, 0.7736], ["O", 0.2268, 0.2086, 0.8579], ["Be", 0.7375, 0.1368, 0.8929], ["O", 0.5333, 0.0377, 0.6677], ["O", 0.7607, 0.4835, 0.8987], ["O", 0.6358, 0.627, 0.9067], ["O", 0.2657, 0.9782, 0.7072], ["O", 0.3283, 0.692, 0.7616], ["O", 0.9128, 0.6859, 0.8022], ["Zr", 0.401, 0.5783, 0.7463], ["O", 0.3067, 0.9652, 0.9096], ["O", 0.6916, 0.8579, 0.9535], ["O", 0.1731, 0.7966, 0.6645], ["O", 0.7052, 0.2616, 0.8138], ["O", 0.5205, 0.486, 0.9602], ["O", 0.7204, 0.1433, 0.8595], ["O", 0.2546, 0.4559, 0.7162], ["O", 0.5979, 0.8074, 0.6671], ["O", 0.6202, 0.9891, 0.8099], ["Be", 0.2486, 0.2418, 0.6846], ["O", 0.644, 0.3493, 0.6672], ["O", 0.1219, 0.2766, 0.9605], ["Be", 0.3857, 0.3165, 0.8557], ["O", 0.7009, 0.0048, 0.911], ["O", 0.1257, 0.6408, 0.7107], ["O", 0.5294, 0.9808, 0.9562], ["O", 0.5219, 0.1315, 0.7142], ["O", 0.4139, 0.8367, 0.882], ["O", 0.9515, 0.1278, 0.7132], ["O", 0.1736, 0.316, 0.6681], ["Be", 0.5489, 0.9025, 0.6871], ["Zr", 0.2864, 0.9069, 0.8598], ["Be", 0.6664, 0.871, 0.7334], ["O", 0.1685, 0.8036, 0.9569], ["O", 0.5768, 0.7121, 0.7202], ["Be", 0.9048, 0.0216, 0.8413], ["O", 0.1418, 0.1273, 0.9132], ["O", 0.4473, 0.0595, 0.8411], ["O", 0.1753, 0.9096, 0.8191], ["Be", 0.7116, 0.5745, 0.881], ["O", 0.5414, 0.6613, 0.7803], ["Zr", 0.3806, 0.1654, 0.7368], ["Be", 0.6405, 0.2362, 0.7825], ["O", 0.822, 0.1451, 0.9606], ["O", 0.7064, 0.5646, 0.7606], ["O", 0.0279, 0.0023, 0.6686], ["Zr", 0.7076, 0.5221, 0.9403], ["Zr", 0.9761, 0.314, 0.9391], ["Zr", 0.884, 0.3027, 0.8354], ["O", 0.9967, 0.3595, 0.744], ["Be", 0.8129, 0.123, 0.6988], ["Be", 0.1585, 0.1587, 0.9504], ["Be", 0.4064, 0.9864, 0.6956], ["Be", 0.421, 0.2662, 0.7963], ["Zr", 0.0516, 0.8425, 0.691], ["O", 0.4219, 0.7099, 0.8291], ["O", 0.2032, 0.4453, 0.837], ["O", 0.0252, 0.4956, 0.9598], ["Zr", 0.1037, 0.2581, 0.7419], ["O", 0.3878, 0.8344, 0.7014], ["O", 0.8586, 0.669, 0.9623], ["O", 0.1149, 0.9257, 0.8768], ["O", 0.3682, 0.2404, 0.6677], ["O", 0.2669, 0.16, 0.7896], ["Be", 0.6288, 0.21, 0.6854], ["O", 0.3686, 0.3797, 0.913], ["Zr", 0.6223, 0.8091, 0.8159], ["O", 0.8243, 0.2808, 0.9092], ["O", 0.114, 0.3582, 0.903], ["O", 0.7705, 0.2411, 0.7038], ["Be", 0.2554, 0.0134, 0.7943], ["Be", 0.8518, 0.5964, 0.773], ["Be", 0.2355, 0.4661, 0.6829], ["O", 0.9277, 0.4769, 0.6675], ["Be", 0.636, 0.6011, 0.784], ["Be", 0.2131, 0.2914, 0.9051], ["O", 0.0343, 0.8027, 0.7332]]}, "structure_after_r2scan": {"lattice_angstrom": [[9.567, 5.524, 0.0], [-9.567, 5.524, 0.0], [0.0, 0.0, 44.766]], "sites_fractional": [["Ga", 0.9908, 0.499, 0.6287], ["Ga", 0.1699, 0.8308, 0.6241], ["Ga", 0.9999, 0.9977, 0.6261], ["Ga", 0.1662, 0.3323, 0.6263], ["Ga", 0.3231, 0.6589, 0.6267], ["Ga", 0.337, 0.1774, 0.6278], ["Ga", 0.5034, 0.5069, 0.6278], ["Ga", 0.657, 0.8333, 0.6276], ["Ga", 0.5014, 0.0055, 0.6265], ["Ga", 0.6633, 0.3362, 0.6252], ["Ga", 0.8361, 0.6735, 0.6253], ["Ga", 0.835, 0.1627, 0.6269], ["N", 0.1593, 0.6593, 0.6113], ["N", 0.335, 0.0076, 0.6134], ["N", 0.1655, 0.1658, 0.6126], ["N", 0.3344, 0.4991, 0.6126], ["N", 0.4898, 0.8324, 0.6127], ["N", 0.4997, 0.3396, 0.6116], ["N", 0.6673, 0.6724, 0.6128], ["N", 0.83, 0.9934, 0.6122], ["N", 0.6711, 0.1708, 0.6128], ["N", 0.8292, 0.5024, 0.6116], ["N", 0.0047, 0.8365, 0.6116], ["N", 0.9993, 0.3348, 0.6138], ["Ga", 0.1653, 0.6647, 0.5684], ["Ga", 0.3341, 0.0019, 0.5691], ["Ga", 0.1668, 0.1665, 0.5689], ["Ga", 0.334, 0.5, 0.569], ["Ga", 0.4984, 0.833, 0.569], ["Ga", 0.4998, 0.3346, 0.5685], ["Ga", 0.6665, 0.6674, 0.5691], ["Ga", 0.8326, 0.9985, 0.5688], ["Ga", 0.6678, 0.1675, 0.5689], ["Ga", 0.8333, 0.5004, 0.5685], ["Ga", 0.0004, 0.8339, 0.5682], ["Ga", 1.0, 0.3342, 0.5695], ["N", 0.0, 0.5, 0.5544], ["N", 0.1667, 0.8333, 0.5544], ["N", 0.0, 0.0, 0.5544], ["N", 0.1667, 0.3333, 0.5544], ["N", 0.3333, 0.6667, 0.5544], ["N", 0.3333, 0.1667, 0.5544], ["N", 0.5, 0.5, 0.5544], ["N", 0.6667, 0.8333, 0.5544], ["N", 0.5, 0.0, 0.5544], ["N", 0.6667, 0.3333, 0.5544], ["N", 0.8333, 0.6667, 0.5544], ["N", 0.8333, 0.1667, 0.5544], ["Ga", 0.0, 0.5, 0.5107], ["Ga", 0.1667, 0.8333, 0.5107], ["Ga", 0.0, 0.0, 0.5107], ["Ga", 0.1667, 0.3333, 0.5107], ["Ga", 0.3333, 0.6667, 0.5107], ["Ga", 0.3333, 0.1667, 0.5107], ["Ga", 0.5, 0.5, 0.5107], ["Ga", 0.6667, 0.8333, 0.5107], ["Ga", 0.5, 0.0, 0.5107], ["Ga", 0.6667, 0.3333, 0.5107], ["Ga", 0.8333, 0.6667, 0.5107], ["Ga", 0.8333, 0.1667, 0.5107], ["N", 0.1667, 0.6667, 0.4964], ["N", 0.3333, 1.0, 0.4964], ["N", 0.1667, 0.1667, 0.4964], ["N", 0.3333, 0.5, 0.4964], ["N", 0.5, 0.8333, 0.4964], ["N", 0.5, 0.3333, 0.4964], ["N", 0.6667, 0.6667, 0.4964], ["N", 0.8333, 1.0, 0.4964], ["N", 0.6667, 0.1667, 0.4964], ["N", 0.8333, 0.5, 0.4964], ["N", 0.0, 0.8333, 0.4964], ["N", 1.0, 0.3333, 0.4964], ["Ga", 0.1667, 0.6667, 0.4527], ["Ga", 0.3333, 1.0, 0.4527], ["Ga", 0.1667, 0.1667, 0.4527], ["Ga", 0.3333, 0.5, 0.4527], ["Ga", 0.5, 0.8333, 0.4527], ["Ga", 0.5, 0.3333, 0.4527], ["Ga", 0.6667, 0.6667, 0.4527], ["Ga", 0.8333, 1.0, 0.4527], ["Ga", 0.6667, 0.1667, 0.4527], ["Ga", 0.8333, 0.5, 0.4527], ["Ga", 0.0, 0.8333, 0.4527], ["Ga", 1.0, 0.3333, 0.4527], ["N", 0.0, 0.5, 0.4384], ["N", 0.1667, 0.8333, 0.4384], ["N", 0.0, 0.0, 0.4384], ["N", 0.1667, 0.3333, 0.4384], ["N", 0.3333, 0.6667, 0.4384], ["N", 0.3333, 0.1667, 0.4384], ["N", 0.5, 0.5, 0.4384], ["N", 0.6667, 0.8333, 0.4384], ["N", 0.5, 0.0, 0.4384], ["N", 0.6667, 0.3333, 0.4384], ["N", 0.8333, 0.6667, 0.4384], ["N", 0.8333, 0.1667, 0.4384], ["Ga", 0.0, 0.5, 0.3947], ["Ga", 0.1667, 0.8333, 0.3947], ["Ga", 0.0, 0.0, 0.3947], ["Ga", 0.1667, 0.3333, 0.3947], ["Ga", 0.3333, 0.6667, 0.3947], ["Ga", 0.3333, 0.1667, 0.3947], ["Ga", 0.5, 0.5, 0.3947], ["Ga", 0.6667, 0.8333, 0.3947], ["Ga", 0.5, 0.0, 0.3947], ["Ga", 0.6667, 0.3333, 0.3947], ["Ga", 0.8333, 0.6667, 0.3947], ["Ga", 0.8333, 0.1667, 0.3947], ["N", 0.1667, 0.6667, 0.3804], ["N", 0.3333, 1.0, 0.3804], ["N", 0.1667, 0.1667, 0.3804], ["N", 0.3333, 0.5, 0.3804], ["N", 0.5, 0.8333, 0.3804], ["N", 0.5, 0.3333, 0.3804], ["N", 0.6667, 0.6667, 0.3804], ["N", 0.8333, 1.0, 0.3804], ["N", 0.6667, 0.1667, 0.3804], ["N", 0.8333, 0.5, 0.3804], ["N", 0.0, 0.8333, 0.3804], ["N", 1.0, 0.3333, 0.3804], ["H", 0.3333, 1.0, 0.3576], ["H", 0.1667, 0.1667, 0.3576], ["H", 0.3333, 0.5, 0.3576], ["H", 0.5, 0.8333, 0.3576], ["H", 0.6667, 0.6667, 0.3576], ["H", 0.6667, 0.1667, 0.3576], ["H", 0.8333, 0.5, 0.3576], ["H", 0.0, 0.8333, 0.3576], ["H", 1.0, 0.3333, 0.3576], ["Ga", 0.0003, 0.4996, 0.0021], ["Ga", 0.1665, 0.831, 0.9995], ["Ga", 0.0052, 0.9982, 0.0022], ["Ga", 0.1627, 0.3273, 0.0011], ["Ga", 0.3342, 0.6688, 0.9982], ["Ga", 0.3341, 0.1731, 0.9994], ["Ga", 0.502, 0.4983, 0.001], ["Ga", 0.671, 0.8322, 0.9955], ["Ga", 0.5031, 0.9985, 0.9981], ["Ga", 0.6681, 0.3326, 0.0003], ["Ga", 0.8384, 0.6671, 0.0026], ["Ga", 0.8318, 0.1614, 0.0016], ["N", 0.1684, 0.6668, 0.0148], ["N", 0.3355, 0.002, 0.0116], ["N", 0.1681, 0.1668, 0.0164], ["N", 0.3319, 0.4992, 0.0126], ["N", 0.5041, 0.8318, 0.0128], ["N", 0.5017, 0.3323, 0.0153], ["N", 0.6682, 0.6685, 0.0137], ["N", 0.8349, 0.9951, 0.0138], ["N", 0.6655, 0.1641, 0.0142], ["N", 0.8351, 0.4982, 0.0157], ["N", 0.0045, 0.8324, 0.0158], ["N", 0.9977, 0.3309, 0.015], ["Ga", 0.1673, 0.6671, 0.058], ["Ga", 0.334, 0.0007, 0.0567], ["Ga", 0.1673, 0.1669, 0.0588], ["Ga", 0.333, 0.5004, 0.0572], ["Ga", 0.5011, 0.8331, 0.0567], ["Ga", 0.5001, 0.3329, 0.0582], ["Ga", 0.6667, 0.668, 0.0575], ["Ga", 0.8328, 0.9983, 0.0576], ["Ga", 0.6658, 0.1663, 0.0578], ["Ga", 0.8333, 0.4994, 0.0586], ["Ga", 0.0011, 0.8333, 0.0587], ["Ga", 0.9996, 0.3329, 0.0584], ["N", 0.0, 0.5, 0.0723], ["N", 0.1667, 0.8333, 0.0723], ["N", 0.0, 0.0, 0.0723], ["N", 0.1667, 0.3333, 0.0723], ["N", 0.3333, 0.6667, 0.0723], ["N", 0.3333, 0.1667, 0.0723], ["N", 0.5, 0.5, 0.0723], ["N", 0.6667, 0.8333, 0.0723], ["N", 0.5, 0.0, 0.0723], ["N", 0.6667, 0.3333, 0.0723], ["N", 0.8333, 0.6667, 0.0723], ["N", 0.8333, 0.1667, 0.0723], ["Ga", 0.0, 0.5, 0.116], ["Ga", 0.1667, 0.8333, 0.116], ["Ga", 0.0, 0.0, 0.116], ["Ga", 0.1667, 0.3333, 0.116], ["Ga", 0.3333, 0.6667, 0.116], ["Ga", 0.3333, 0.1667, 0.116], ["Ga", 0.5, 0.5, 0.116], ["Ga", 0.6667, 0.8333, 0.116], ["Ga", 0.5, 0.0, 0.116], ["Ga", 0.6667, 0.3333, 0.116], ["Ga", 0.8333, 0.6667, 0.116], ["Ga", 0.8333, 0.1667, 0.116], ["N", 0.1667, 0.6667, 0.1303], ["N", 0.3333, 1.0, 0.1303], ["N", 0.1667, 0.1667, 0.1303], ["N", 0.3333, 0.5, 0.1303], ["N", 0.5, 0.8333, 0.1303], ["N", 0.5, 0.3333, 0.1303], ["N", 0.6667, 0.6667, 0.1303], ["N", 0.8333, 1.0, 0.1303], ["N", 0.6667, 0.1667, 0.1303], ["N", 0.8333, 0.5, 0.1303], ["N", 0.0, 0.8333, 0.1303], ["N", 1.0, 0.3333, 0.1303], ["Ga", 0.1667, 0.6667, 0.174], ["Ga", 0.3333, 1.0, 0.174], ["Ga", 0.1667, 0.1667, 0.174], ["Ga", 0.3333, 0.5, 0.174], ["Ga", 0.5, 0.8333, 0.174], ["Ga", 0.5, 0.3333, 0.174], ["Ga", 0.6667, 0.6667, 0.174], ["Ga", 0.8333, 1.0, 0.174], ["Ga", 0.6667, 0.1667, 0.174], ["Ga", 0.8333, 0.5, 0.174], ["Ga", 0.0, 0.8333, 0.174], ["Ga", 1.0, 0.3333, 0.174], ["N", 0.0, 0.5, 0.1883], ["N", 0.1667, 0.8333, 0.1883], ["N", 0.0, 0.0, 0.1883], ["N", 0.1667, 0.3333, 0.1883], ["N", 0.3333, 0.6667, 0.1883], ["N", 0.3333, 0.1667, 0.1883], ["N", 0.5, 0.5, 0.1883], ["N", 0.6667, 0.8333, 0.1883], ["N", 0.5, 0.0, 0.1883], ["N", 0.6667, 0.3333, 0.1883], ["N", 0.8333, 0.6667, 0.1883], ["N", 0.8333, 0.1667, 0.1883], ["Ga", 0.0, 0.5, 0.2321], ["Ga", 0.1667, 0.8333, 0.2321], ["Ga", 0.0, 0.0, 0.2321], ["Ga", 0.1667, 0.3333, 0.2321], ["Ga", 0.3333, 0.6667, 0.2321], ["Ga", 0.3333, 0.1667, 0.2321], ["Ga", 0.5, 0.5, 0.2321], ["Ga", 0.6667, 0.8333, 0.2321], ["Ga", 0.5, 0.0, 0.2321], ["Ga", 0.6667, 0.3333, 0.2321], ["Ga", 0.8333, 0.6667, 0.2321], ["Ga", 0.8333, 0.1667, 0.2321], ["N", 0.1667, 0.6667, 0.2464], ["N", 0.3333, 1.0, 0.2464], ["N", 0.1667, 0.1667, 0.2464], ["N", 0.3333, 0.5, 0.2464], ["N", 0.5, 0.8333, 0.2464], ["N", 0.5, 0.3333, 0.2464], ["N", 0.6667, 0.6667, 0.2464], ["N", 0.8333, 1.0, 0.2464], ["N", 0.6667, 0.1667, 0.2464], ["N", 0.8333, 0.5, 0.2464], ["N", 0.0, 0.8333, 0.2464], ["N", 1.0, 0.3333, 0.2464], ["H", 0.3333, 1.0, 0.2692], ["H", 0.1667, 0.1667, 0.2692], ["H", 0.3333, 0.5, 0.2692], ["H", 0.5, 0.8333, 0.2692], ["H", 0.6667, 0.6667, 0.2692], ["H", 0.6667, 0.1667, 0.2692], ["H", 0.8333, 0.5, 0.2692], ["H", 0.0, 0.8333, 0.2692], ["H", 1.0, 0.3333, 0.2692], ["O", 0.0063, 0.1428, 0.7785], ["Be", 0.4594, 0.7473, 0.8663], ["O", 0.9004, 0.8204, 0.9127], ["O", 0.3155, 0.2162, 0.9601], ["Be", 0.1487, 0.645, 0.948], ["Be", 0.4628, 0.5254, 0.8958], ["Be", 0.508, 0.3779, 0.682], ["O", 0.1759, 0.6909, 0.8448], ["O", 0.4066, 0.3666, 0.8219], ["Be", 0.5673, 0.6764, 0.6857], ["O", 0.6271, 0.8145, 0.863], ["Be", 0.6816, 0.0077, 0.9469], ["O", 0.6612, 0.1491, 0.7616], ["O", 0.2214, 0.1994, 0.7184], ["O", 0.6579, 0.9887, 0.7133], ["O", 0.0136, 0.424, 0.8017], ["Be", 0.8333, 0.4121, 0.8917], ["Zr", 0.927, 0.4615, 0.7145], ["O", 0.6527, 0.617, 0.8181], ["Be", 0.6476, 0.1267, 0.7277], ["Zr", 0.2101, 0.8028, 0.7449], ["Be", 0.6642, 0.0332, 0.7786], ["O", 0.3085, 0.6852, 0.9577], ["O", 0.2634, 0.6045, 0.6662], ["Zr", 0.098, 0.9138, 0.9282], ["Be", 0.0578, 0.7603, 0.807], ["Be", 0.8077, 0.6806, 0.8283], ["Be", 0.0972, 0.0741, 0.8801], ["O", 0.5077, 0.3767, 0.7184], ["O", 0.0608, 0.0058, 0.9631], ["O", 0.8229, 0.7001, 0.8617], ["O", 0.6793, 0.3588, 0.9603], ["Be", 0.937, 0.8393, 0.8766], ["Zr", 0.2237, 0.6144, 0.808], ["Be", 0.5917, 0.1071, 0.8341], ["O", 0.8833, 0.4936, 0.7594], ["O", 0.8588, 0.6781, 0.6662], ["O", 0.5239, 0.4616, 0.8673], ["O", 0.247, 0.4095, 0.7754], ["Be", 0.7958, 0.5139, 0.6752], ["O", 0.1618, 0.66, 0.9125], ["O", 0.1285, 0.7094, 0.7846], ["O", 0.8504, 0.1167, 0.6654], ["O", 0.8371, 0.9281, 0.8153], ["Be", 0.9593, 0.4238, 0.7711], ["O", 0.779, 0.5131, 0.7098], ["O", 0.7236, 0.937, 0.766], ["Zr", 0.1604, 0.2792, 0.8146], ["Be", 0.5348, 0.4969, 0.8344], ["Be", 0.2395, 0.7172, 0.6847], ["O", 0.2969, 0.9921, 0.766], ["Zr", 0.3733, 0.8528, 0.9267], ["Zr", 0.1768, 0.5467, 0.8789], ["O", 0.919, 0.9847, 0.873], ["Zr", 0.7323, 0.8484, 0.9046], ["Be", 0.9579, 0.0868, 0.6812], ["Be", 0.87, 0.0023, 0.7844], ["O", 0.5232, 0.5282, 0.67], ["Be", 0.6557, 0.4834, 0.7308], ["O", 0.9655, 0.1866, 0.8351], ["Be", 0.3937, 0.3591, 0.9443], ["O", 0.9445, 0.4497, 0.8664], ["O", 0.3817, 0.6025, 0.8847], ["O", 0.499, 0.2614, 0.7746], ["O", 0.2184, 0.2255, 0.8629], ["Be", 0.7269, 0.1419, 0.8936], ["O", 0.5292, 0.0382, 0.6674], ["O", 0.7512, 0.4852, 0.8984], ["O", 0.6264, 0.6308, 0.9073], ["O", 0.2589, 0.9742, 0.7078], ["O", 0.3208, 0.6996, 0.7621], ["O", 0.8987, 0.6777, 0.8033], ["Zr", 0.3907, 0.5835, 0.7465], ["O", 0.2959, 0.9661, 0.9106], ["O", 0.6862, 0.8624, 0.9537], ["O", 0.1728, 0.7999, 0.6642], ["O", 0.6905, 0.2668, 0.8136], ["O", 0.5147, 0.4887, 0.9601], ["O", 0.7077, 0.1519, 0.8602], ["O", 0.2489, 0.4593, 0.7161], ["O", 0.5962, 0.8082, 0.6673], ["O", 0.6132, 0.9969, 0.8107], ["Be", 0.2436, 0.2414, 0.6844], ["O", 0.6407, 0.3501, 0.6671], ["O", 0.1165, 0.2785, 0.961], ["Be", 0.3781, 0.3251, 0.8571], ["O", 0.6874, 0.0072, 0.911], ["O", 0.1165, 0.6509, 0.7104], ["O", 0.5245, 0.9852, 0.9568], ["O", 0.5142, 0.1303, 0.7136], ["O", 0.4039, 0.8413, 0.8819], ["O", 0.9424, 0.1246, 0.7135], ["O", 0.1757, 0.3206, 0.668], ["Be", 0.5444, 0.9024, 0.6868], ["Zr", 0.275, 0.9098, 0.8601], ["Be", 0.659, 0.8733, 0.7337], ["O", 0.1612, 0.8038, 0.9575], ["O", 0.5703, 0.7142, 0.7205], ["Be", 0.8952, 0.0279, 0.8423], ["O", 0.1314, 0.1272, 0.9142], ["O", 0.4341, 0.0643, 0.8415], ["O", 0.1582, 0.9046, 0.8201], ["Be", 0.698, 0.5751, 0.881], ["O", 0.5308, 0.6641, 0.7805], ["Zr", 0.3741, 0.1649, 0.7356], ["Be", 0.6222, 0.2372, 0.7827], ["O", 0.8194, 0.1484, 0.9603], ["O", 0.6955, 0.5627, 0.761], ["O", 0.0192, 0.9962, 0.669], ["Zr", 0.7014, 0.5246, 0.9402], ["Zr", 0.9752, 0.3175, 0.9384], ["Zr", 0.8687, 0.3058, 0.835], ["O", 0.9959, 0.366, 0.7433], ["Be", 0.8059, 0.124, 0.6989], ["Be", 0.1547, 0.1628, 0.9501], ["Be", 0.3996, 0.9841, 0.6951], ["Be", 0.4001, 0.2633, 0.798], ["Zr", 0.0434, 0.8344, 0.6912], ["O", 0.4144, 0.7204, 0.8294], ["O", 0.2027, 0.4564, 0.8374], ["O", 0.024, 0.4972, 0.96], ["Zr", 0.097, 0.259, 0.7417], ["O", 0.3845, 0.8349, 0.701], ["O", 0.8535, 0.6709, 0.9622], ["O", 0.1041, 0.9282, 0.8776], ["O", 0.3637, 0.2371, 0.6681], ["O", 0.244, 0.1574, 0.7952], ["Be", 0.6232, 0.2094, 0.6849], ["O", 0.3612, 0.3829, 0.9126], ["Zr", 0.6138, 0.8144, 0.8162], ["O", 0.818, 0.2849, 0.9098], ["O", 0.1088, 0.3604, 0.902], ["O", 0.7637, 0.2419, 0.7041], ["Be", 0.234, 0.0127, 0.7959], ["Be", 0.8391, 0.5906, 0.7738], ["Be", 0.2352, 0.4691, 0.6825], ["O", 0.923, 0.4753, 0.6678], ["Be", 0.626, 0.6039, 0.7839], ["Be", 0.2092, 0.2877, 0.9001], ["O", 0.0235, 0.805, 0.7337]]}, "definitions": "The barrier for holes is the channel's valence edge less the insulator's, and that for electrons is the insulator's conduction edge less the channel's. By our own rule, the glass's valence edge passes over one filled level for every 20 anions, which in oxides usually puts it 0.2 to 0.7 eV under the highest, and with nitrogen can put it further. Its conduction edge passes over up to as many empty levels that are spread over fewer than ten atoms.", "run_times": ["r²SCAN and HSE06 on the channel's crystal (4 atoms): 11 s on 16 vCPUs (Intel Xeon).", "melt, quench and vibrations of the glass with PET-MAD, 6 runs (124 atoms): 2,640 to 2,899 s each on 4 vCPUs (AMD EPYC).", "r²SCAN relaxation of the glass in the DFT code, 6 runs (124 atoms): 126 to 358 s each on 16 vCPUs (AMD EPYC, Intel Xeon).", "levels of the glass in the DFT code, once with HSE06 and twice with dielectric-dependent PBE0, 6 runs (124 atoms): 159 to 272 s each on 16 vCPUs (AMD EPYC, Intel Xeon).", "melt and quench of the insulator on the channel with PET-MAD, 10 runs (308 atoms): 1,597 to 2,443 s each on 16 vCPUs (AMD EPYC).", "r²SCAN relaxation of the stack in the DFT code, 10 runs (398 atoms): 273 to 1,484 s each on 16 vCPUs (AMD EPYC, Intel Xeon)."]}